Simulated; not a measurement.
{"formula": "V3PdAu", "space_group": "I4mm", "property": "orbital make-up of the electronic states", "method": {"name": "r²SCAN, with Löwdin's projections of the states", "program": "our DFT code", "known_error": "In our tests on 61 crystals, our DFT code and VASP agreed within 0.05 eV on a centre and 1 point on a share nine times in ten, but another choice of orbitals often changes a share by 10 to 60% of itself, and typically moves a centre by 0.1 eV, or by 0.3 for an early metal's d and 0.7 for a metal's p."}, "notes": ["Our DFT code projects the states on free atoms' orbitals, made orthogonal by Löwdin's method, and our own script averages over energy, so counts and shares are approximate.", "A shell's centre is the mean energy of the middle 80% of its filled states, over all its element's atoms, and its marks are the means around their 10% and 90% points. Its count includes its share of the bonds, so a formally empty shell has one too.", "Energies are from the Fermi level, and states are counted down to −12 eV, or −17 for V 3d. A shell may have gaps between its marks, so its centre is a mean and needn't be a level. Weight in a distant band can pull a mark far out, and the centre too.", "Densities of states are of both spins, and are converged to about 5%, except beside narrow peaks and in dips. Those at the Fermi level are averaged over about 0.1 eV, so beside a steep edge they take in its tail.", "The rest of the states lies in shells that aren't named, such as most elements' outer s, or in no orbital, as between the atoms. Most metals' empty p shells aren't projected on, so their neighbours' counts and shares take in part of that weight.", "These states are calculated without spin–orbit coupling, which would split Au 5d."], "caution": "The crystal's structure or ground state is in some doubt; see the notes after the results.", "structure": {"cell": {"a": 3.056, "c": 15.635}, "sites": [["V", "2a", 0, 0, 0], ["V", "2a", 0, 0, 0.1799], ["V", "2a", 0, 0, 0.5888], ["Pd", "2a", 0, 0, 0.775], ["Au", "2a", 0, 0, 0.3945]], "relaxed_in": "r²SCAN", "starting_structure": "a calculated one from the Open Quantum Materials Database"}, "values": {"filled_shells": {"V 3d": {"electrons_per_atom": 3.9, "centre_eV": -1.84, "lower_mark_eV": -4.0, "upper_mark_eV": -0.5}, "Pd 4d": {"electrons_per_atom": 9.3, "centre_eV": -3.38, "lower_mark_eV": -5.3, "upper_mark_eV": -1.6}, "Au 5d": {"electrons_per_atom": 9.6, "centre_eV": -5.03, "lower_mark_eV": -6.2, "upper_mark_eV": -2.7}}, "states_at_the_fermi_level_per_eV_per_atom": 0.77, "mean_states_per_eV_per_atom_in_ranges_from_the_fermi_level": {"−1.5 to 0 eV": 0.98, "−0.3 to 0 eV": 0.69, "0 to 0.3 eV": 0.73, "0 to 1.5 eV": 1.08}, "shares_at_the_fermi_level_percent": {"V 3d": 70, "Pd 4d": 8, "Au 5d": 3, "the rest": 19}, "states_at_the_fermi_level_per_eV_per_atom_of_its_element": {"V 3d": 0.91, "Pd 4d": 0.29, "Au 5d": 0.11}}, "ground_state": {"method": "r²SCAN", "program": "our DFT code", "energy_above_hull_meV_per_atom": 0, "magnetic_order": "antiferromagnetic"}, "notes_on_the_results": {"notes": ["Within 1.5 eV of the Fermi level the density of states, per eV and atom and averaged over about 0.1 eV, is highest (1.65) at +1.30 eV. Within 1.5 eV of the Fermi level it is lowest (0.64) at −0.20 eV.", "The remaining notes are on the crystal's structure and ground state.", "Only some starts reach its moments, and DFT often gives such a metal moments that the real one lacks, so this one's may not be real."]}, "run_times": {"this_property": ["Our DFT code, r²SCAN single point with density of states (10 atoms, 648 k-points, 3,840-point k-mesh for the density of states, spin-polarised): 1.8 min on 16 vCPUs (AMD EPYC)."]}}